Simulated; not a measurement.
{"capacitor": "A film of wurtzite GaN (0001), 8 cation planes thick, at the polar bulk's lattice, between B-ended ZrB₂(0001) electrodes", "model": "It's a periodic stack at 0 K, which starts as one domain with abrupt, coherent interfaces, though the search may move their outermost anions. One slab of the electrode joins the film's top to the next image's bottom, which shorts the capacitor. The cell's area is 8.8 Å², each plane has 1 of the film's cations, and the electrodes are strained onto it. Unless a change is named, the film starts stoichiometric, in whole bilayers. Polarisation is counted from the flat, layered form's, so it points to the metal-polar face.", "method": "Plane-wave PAW DFT in VASP 6.6.1 at 520 eV, with 16 irreducible k-points, Gaussian smearing of 0.15 eV and no spin. For each face the learned potential PET-MAD proposed structures, from a basin-hopping search of the registry and the outermost atoms' places, at one orientation of the electrode. Where it found several low ones, they were ranked by three DFT steps each, in a film of 6 cation planes whose middle was held as in the bulk. The whole stack's atoms and its third cell vector were then relaxed in r²SCAN+rVV10, with PET-MAD proposing the steps. Every other method is a single point on that structure. A barrier is the distance from the Fermi level to the film's band edge, extrapolated to its outermost cations along the straight line of the electrostatic potential at its middle's atoms, whose slope is the field. In a polar (001) fluorite that line is fitted with a tail from each face, which falls to 31% a plane, so its field is the one that the middle would have without the faces' distortions. r²SCAN+rVV10's edges are those of a crystal that repeats the film's middle, on a Γ-centred mesh and without spin–orbit coupling. Each other method's edges are those, moved by its difference from r²SCAN+rVV10 in the bulk. r²SCAN+rVV10, PBEsol, LDA and RPBE, whose gaps are too small, are each self-consistent in the whole stack. The values with HSE06's edges keep r²SCAN+rVV10's potential and Fermi level in the stack. The polarisation is the Berry phase of the crystal that repeats the middle, and the displacement field adds the electrons' response to the film's field, by PBEsol's optical permittivity. A layer's offset is null where it lacks a fifth or more of the bulk's anions. A contact is a pair within 1.2 times the sum of its covalent radii, and isn't a bond where anions lie between two metals.", "known_errors": "These ideal interfaces miss our marks against measured ones, which are rough, oxidised and full of defects. Our 52 barriers with HSE06's edges are a mean of 0.6 eV (28%) off, counting three that we couldn't calculate as wholly wrong, and their changes between electrodes 0.47 eV (94%), with 71% of signs right. In GaN the Fermi level always came out too near the valence band, by up to 1.2 eV. In our own tests, HSE06 in the whole stack differed from its edges alone by a mean of 0.15 eV, and by up to 0.7 (25%). An electrode twice as thick moved two stacks' barriers by up to 0.07 eV (3%), and Quantum ESPRESSO matched VASP's PBEsol barriers to a mean of 0.01 eV (under 1%). The barriers' changes on switching also miss our mark. Eight are a mean of 0.7 eV (130%) from measured ones, which is worse than guessing no change. SrRuO₃'s screening length on BaTiO₃ is 2.1 and 3.4 times two measured ones. An electrode twice as thick moved two stacks' changes by 0.05 eV (14 and 10%). Faces of nearly the same energy can have very different barriers, and the search can miss a lower one. Between HfO₂, Hf₀.₅Zr₀.₅O₂ and ZrO₂ on one electrode, beyond the usual shift between those films, 30% of the barriers differed by over 0.25 eV (14% of their mean), and the worst by 2.5 eV, which can reverse the change on switching. So such a difference may come from the face that was found, and not from the film or electrode.", "numerical_checks": "The relaxation took 3 DFT points, and left a largest force of 0.028 eV/Å. A single point with spin ended with no moment over 0.05 µB. A finer k-mesh moves PBEsol's barriers by up to 0.110 eV (5.8% of its gap), and the voltage across the film from 1.234 to 1.285 V (by 4%).", "doubts": ["Some of these results are doubtful; see the notes after them."], "the_film's_bulk": {"lattice": "stress-free", "atoms_in_its_cell": 4, "that_cell's_r²SCAN+rVV10_edges_A": [3.181, 3.181, 5.181], "angles_deg": [90.0, 90.0, 120.0], "gaps_eV": {"r²SCAN+rVV10": 2.32, "PBEsol": 1.91, "LDA": 1.96, "RPBE": 2.01, "TASK": 3.0, "HSE06": 3.25}, "the_polar_phase's_r²SCAN+rVV10_polarisation_across_the_film_uC_per_cm2": 133.9, "its_PBEsol_optical_permittivity": 5.9}, "the_electrodes": {"crystal": "AlB₂-type ZrB₂", "face": "B-ended ZrB₂(0001)", "r²SCAN+rVV10_bulk_a_b_c_A": [3.165, 3.165, 3.546], "principal_strains_to_fit_the_film_percent": [0.5, 0.5], "atomic_planes": 7, "atoms_in_its_first_plane": {"B": 2}}, "on_switching": {"about": "The downward state is the upward one inverted. Each polarity has its own lowest interfaces, so these include any change in their bonding or registry, which a real electrode may not follow. The effective screening length is ε₀ times the barrier's change over the displacement field's, and is negative where that bonding outweighs the imperfect screening.", "either_electrode": {"electron_barrier_with_the_polarisation_pointing_away_less_towards_it_eV": {"r²SCAN+rVV10": -1.33, "PBEsol": -1.23, "LDA": -1.22, "RPBE": -1.25, "the_methods_agree_in_sign": "yes", "PBEsol_on_a_finer_k-mesh": -1.29}, "r²SCAN+rVV10_effective_screening_length_A": -0.042}}, "polarised_upwards": {"outcome": "It stays polar, with 102% of the bulk's polarisation across its middle.", "between_the_outermost_cation_planes_A": 18.17, "barriers_at_the_bottom_and_top_eV": {"HSE06's edges on r²SCAN+rVV10's line-up": {"for_electrons": [0.47, 1.8], "for_holes": [2.76, 1.43]}, "r²SCAN+rVV10": {"for_electrons": [0.1, 1.42], "for_holes": [2.19, 0.87]}, "PBEsol": {"for_electrons": [-0.08, 1.16], "for_holes": [1.96, 0.72]}, "LDA": {"for_electrons": [-0.01, 1.21], "for_holes": [1.95, 0.73]}, "RPBE": {"for_electrons": [-0.01, 1.24], "for_holes": [2.0, 0.74]}, "PBEsol_on_a_finer_k-mesh": {"for_electrons": [-0.02, 1.27], "for_holes": [1.9, 0.61]}}, "upward_field_in_the_film_MV_per_cm": {"r²SCAN+rVV10": 7.3, "PBEsol": 6.8, "LDA": 6.7, "RPBE": 6.9}, "r²SCAN+rVV10_in_the_middle": {"upward_polarisation_of_its_structure_at_no_field_uC_per_cm2": 136.8, "upward_displacement_field_uC_per_cm2": 140.6, "strain_across_the_film_percent": 0.0}, "r²SCAN+rVV10_cation_planes_from_the_bottom": {"height_A": [0.0, 2.6, 5.19, 7.78, 10.37, 12.96, 15.56, 18.17], "cations'_offset_above_their_layer's_anions_A": [0.65, 0.66, 0.65, 0.65, 0.65, 0.65, 0.66, 0.68], "that_offset_in_the_bulk_A": [0.64, 0.64, 0.64, 0.64, 0.64, 0.64, 0.64, 0.64], "states_at_the_Fermi_level_per_eV_and_cation": [0.0098, 0.00067, 5.7e-05, 9.6e-06, 4.4e-05, 0.00029, 0.0026, 0.021], "cations'_mean_Bader_charge_e": [1.62, 1.61, 1.62, 1.62, 1.62, 1.62, 1.62, 1.44]}, "r²SCAN+rVV10_interfaces": {"bottom": {"outermost_cations_to_the_electrode's_first_plane_A": 2.46, "that_plane's_buckling_A": 0.44, "outermost_non-metals'_heights_beyond_those_cations_A": {"N": [0.65]}, "contacts_from_the_film_to_the_electrode": [{"pair": "N–B", "per_nm2": 11.4, "shortest_and_mean_A": [1.59, 1.59]}], "Bader_charge_of_the_electrode's_nearer_half_e_per_nm2": 6.02, "outermost_non-metals'_mean_Bader_charges_e": {"N": -1.73}, "search": "Of 192 structures relaxed on PET-MAD, no other was distinct and low enough to try in DFT."}, "top": {"outermost_cations_to_the_electrode's_first_plane_A": 2.2, "that_plane's_buckling_A": 0.03, "outermost_non-metals'_heights_beyond_those_cations_A": {"N": [-0.68]}, "contacts_from_the_film_to_the_electrode": [{"pair": "Ga–B", "per_nm2": 11.4, "shortest_and_mean_A": [2.19, 2.19]}], "Bader_charge_of_the_electrode's_nearer_half_e_per_nm2": -3.11, "outermost_non-metals'_mean_Bader_charges_e": {"N": -1.59}, "search": "PET-MAD relaxed 192 structures, and DFT tried 3. In J/m² over the chosen one they had 0.00, 0.31, 0.05 in r²SCAN+rVV10, roughly, and 0.00, 0.24, 0.25 on PET-MAD."}}, "r²SCAN+rVV10_structure": {"formula": "Ga8N8B8Zr3", "cell_A": [[3.181, 0.0, 0.0], [-1.591, 2.755, 0.0], [-0.029, 0.007, 33.298]], "atoms_x_y_z_A": "B 1.59 0.92 -5.94; B 0.00 1.83 -5.91; Zr 1.59 2.75 -4.08; B 1.59 0.92 -2.68; B 0.00 1.84 -2.24; N 0.00 1.83 -0.65; Ga 1.59 2.75 0.00; N 1.59 2.75 1.94; Ga 1.59 0.92 2.60; N 1.59 0.92 4.53; Ga 1.59 2.75 5.19; N 1.59 2.75 7.13; Ga 1.59 0.91 7.78; N 1.59 0.91 9.72; Ga 1.59 2.74 10.37; N 1.59 2.75 12.31; Ga 1.59 0.91 12.96; N 1.59 0.91 14.90; Ga 1.59 2.74 15.56; N 1.59 2.75 17.49; Ga 1.59 0.91 18.17; B 1.57 0.92 20.36; B -0.03 1.84 20.39; Zr 3.16 0.01 22.09; B -0.02 1.84 23.85; B 1.56 0.93 23.85; Zr 3.16 0.00 25.60"}}, "notes_on_the_results": {"doubts": ["In this stack, a finer k-mesh moves PBEsol's barriers by up to 0.110 eV (5.8% of its gap), and the voltage across the film from 1.234 to 1.285 V (by 4%).", "In this stack, in r²SCAN+rVV10 a band edge at a face is within 0.3 eV of the Fermi level or past it, so carriers may spill into the film and screen it more than they would with the true gap."]}, "run_times": ["r²SCAN+rVV10 relaxation of the film's bulk crystal in VASP (4 atoms): 376 s on 32 vCPUs (AMD EPYC).", "r²SCAN+rVV10, PBEsol, LDA, RPBE, TASK band edges of the film's bulk crystal in VASP (4 atoms): 32 s on 32 vCPUs (AMD EPYC).", "HSE06 band edges of the film's bulk crystal in VASP (4 atoms): 191 s on 32 vCPUs (AMD EPYC).", "r²SCAN+rVV10 Berry phases and PBEsol optical permittivity of the film's bulk crystal in VASP (4 atoms): 230 s on 32 vCPUs (AMD EPYC).", "r²SCAN+rVV10 relaxation of an electrode's bulk crystal in VASP (3 atoms): 338 s on 16 vCPUs (AMD EPYC).", "search for an interface's structure with the learned potential PET-MAD, 2 runs (19 atoms): 104 to 114 s each on 32 vCPUs (AMD EPYC, Intel Xeon).", "first relaxation of a capacitor with the learned potential PET-MAD, 4 runs (23 to 27 atoms): 11 to 24 s each on 8 vCPUs (AMD EPYC, Intel Xeon).", "r²SCAN+rVV10 relaxation of a capacitor in VASP, with steps from PET-MAD, 4 runs (23 to 27 atoms): 360 to 804 s each on 32 vCPUs (AMD EPYC, Intel Xeon).", "r²SCAN+rVV10 single point of a capacitor in VASP, with Bader charges by critic2 (27 atoms): 233 s on 32 vCPUs (AMD EPYC).", "PBEsol, LDA, RPBE single points of a capacitor in VASP (27 atoms): 173 s on 32 vCPUs (AMD EPYC).", "PBEsol single point of a capacitor in VASP (27 atoms): 119 s on 32 vCPUs (Intel Xeon).", "r²SCAN+rVV10 single point of a capacitor with spin in VASP (27 atoms): 471 s on 32 vCPUs (AMD EPYC).", "single points of a capacitor in VASP, with no result: 407 s on 32 vCPUs (AMD EPYC).", "r²SCAN+rVV10 band edges and Berry phase of a crystal that repeats the film's middle in VASP (4 atoms): 38 s on 32 vCPUs (AMD EPYC)."]}